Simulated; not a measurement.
{"subject": "A step of wet etching: the Si–O bond of SiF₃–OAl(OH)₃⁻, attacked in water by HF with H₃O⁺, with 3 further water molecules", "context": "The cluster is a free molecule that stands for one site of a silicate of Al, with no lattice to hold it. A metal starts with at most four neighbours here, fewer than it has in many solids, and so may react far more easily than its film. Its levels include its uptake of water, which is taken to be fast, so they aren't like for like with a nonmetal's. It can take up only the case's own few waters, which it shares with any second metal, so it may still have too few. The etchant is met in acidified HF. Clusters and etchants are crossed systematically, so this needn't be a workable etch, and one step's rate isn't a film's etch rate.", "cluster_smiles": "[OH][Al-]([OH])([OH])[O:2][Si:1](F)(F)F", "etchant_smiles": "[FH:3].[OH3+]", "numbered_atoms": "1 is the centre, 2 leaves it, and 3 or an atom like it attacks. Protons on N, O, S and halogens are free to move, so the names are of the starting forms.", "total_charge": 0, "method": {"search": "A learned potential (OrbMol-v2), with a correction for the solvent that we fitted to DFT, searched at random for the complexes, intermediates and saddles, with protons passing directly or by way of the other molecules. It kept only paths on which the named etchant breaks the named bond, though a water may bind the centre too, and which leave the cluster's other bonds whole. So an attack by another of the molecules, on another bond or on a capping group may be faster. It also left out structures with a further bridge to a metal, which can be much lower. Most of that search ran on a quicker network that we taught to copy the potential, which then refined the lowest. A second search tried more of the waters on each metal, and other ways of sharing them and their protons, at the minima and saddles of the likelier paths, and a third did so again at those that then seemed to decide the barrier. DFT converged those that seemed clearly lower, and ωB97M-V chose among them. B3LYP-D4 binds each of a metal's ligands about 10 kJ/mol more weakly than ωB97M-V. That, and its liking for H₃O⁺, were then allowed for in choosing those forms, the paths and the side wells. All structures are closed shells, so no path by way of radicals, or of the solid's own electrons and holes, was searched.", "structures_and_vibrations": "B3LYP-D4 in PySCF, in a C-PCM continuum of water with SMD's radii (but at least 2 Å for metals), then converged the lowest candidates, followed each saddle downhill to both its ends by relaxations in short steps, and gave the vibrations, by differences of its forces. Its basis is def2-SVP on H to F, and def2-TZVP on heavier atoms without the main groups' f functions, with diffuse functions on N, chalcogens and halogens. Every structure, vibration and energy here is from DFT or beyond. ", "energies": "Final energies are single points by PySCF, in the def2-TZVPD basis with density fitting, in SMD's continuum of water at 25 °C, with SMD18's radii for Br and I and at least 2 Å for each metal. Elements past Kr have def2's scalar-relativistic core potentials, and there is no other relativity, no spin–orbit coupling and no counterpoise correction. The second continuum is C-PCM, with 1.2 times the van der Waals radii (1.32 Å for H, and at least 2.4 Å for metals) and no surface tensions. The values in a vacuum are on the same structures. There most ions with two or more negative charges don't bind their last electrons, which only the basis holds in. CCSD(T) is a composite estimate of its basis limit in a vacuum, with ωB97M-V's solvation energy added: Hartree–Fock in quadruple zeta, MP2's correlation extrapolated from triple and quadruple zeta (both by PySCF), and Psi4's DLPNO-CCSD(T) less its local MP2 in triple zeta, with its normal cut-offs, but for a tight one on pairs and looser ones on triples. The bases are jun-cc-pV(n+d)Z for H, B to F and Al to Cl, cc-pwCVnZ for the d block, and aug-cc-pwCVnZ less its highest diffuse shell for the heavier p block, with core potentials from Cu on. The d block's outer cores and the heavier p block's d shells are correlated, and other cores are frozen. On 14 small reactions of ours, the local approximation was 0.014 eV (0.6% of their mean size) from canonical CCSD(T) on average, and at most 0.04 eV (3%), and bound every complex a little too weakly.", "charges_and_bond_orders": "Charges, Wiberg's bond orders (both in intrinsic atomic orbitals) and frontier levels are ωB97M-V's in SMD. Atoms are numbered by their lines in that point's own structure, and angles are in degrees.", "free_energies": "A free energy adds to each method's energy the zero-point and thermal terms of a rigid rotor and harmonic oscillator, with Grimme's free-rotor entropy for soft modes, at 1 mol/L. Each state is the lowest arrangement that was found for it, with no symmetry number or entropy of conformers, so values are for one bond. Changes of conformer and of hydrogen bonds, the moves of protons away from an intermediate's centre or within the reactants' and products' complexes, and a metal's uptake of water are all taken to be fast.", "barriers_and_rates": "The barrier is the largest rise in free energy along the path, from the separate reactants, their complex, or any intermediate that is reached before that rise's top. B3LYP-D4, with estimated thermal terms, judges which minima off the path are so reached. But where such a minimum seemed deep enough to raise the barrier, and its way in lay within about 30 kJ/mol of that top, ωB97M-V at 25 °C settles it for all methods. Every method's barrier is along the path that is lowest by ωB97M-V, which needn't be its own lowest. Rates are Eyring's, with no tunnelling or recrossing. The continuum is that of pure water at 25 °C at every temperature, which is a rough stand-in for a hot or concentrated bath, and its own entropy is counted in the energy. Bringing molecules together costs a gas's entropy here, so a barrier from the separate reactants probably grows too fast with temperature, by roughly 15 kJ/mol in 100 K, and these rates give no reliable activation energy."}, "known_errors": "These calculations missed their check against measurements, in every method. On 31 measured rates of molecules in water, ωB97M-V's barriers are 13 kJ/mol (17%) off on average, which is over a hundredfold in rate. It orders 49 of 53 clearly different pairs of molecules' rates rightly, but its differences are about as far off as the measured ones are large. Against 19 etch rates of Si, Ge and their compounds, each taken as one site's barrier, it's 27 kJ/mol (30%) off, and orders only 16 of 21 clear pairs rightly, so it doesn't predict selectivities. Its 22 activation energies are 30 kJ/mol (51%) too low on average. No molecule tested an oxidation, fluoride's attack on Si, or any bond of Si or Ge but Si–O, and nothing tested HfO₂, ZrO₂, a low-k film or any III–V compound but AlN. For Si–O bonds, ωB97M-V's barriers are 13 kJ/mol (19%) too high on average for four methylsiloxanes with H₃O⁺ and OH⁻, but 30 (30%) too low against six etch rates of silica. In our own tests, three new searches in place of the one, with an earlier and less thorough way of following them up, moved 102 barriers by 4 kJ/mol (6%) on average, 13 of them by over 10, and by at most 26. Converging and vibrating the structures again in a triple-zeta basis on every atom moved 21 smaller cases' barriers by 1.2 kJ/mol (1.4%) on average, and by at most 4. The forces leave out the grid's response. Adding it, on a finer grid, moved 34 structures' free energies by 0.3 kJ/mol on average (0.4% of a typical barrier), and by at most 3.", "separate_reactants": {"about": "The zero of every level is the cluster alone at 1 mol/L, and the etchant together with its waters at 1 mol/L, each in the continuum. That leaves out the coming together of HF and H₃O⁺ from a dilute bath, whose free energy is +21 kJ/mol by ωB97M-V at 1 mol/L, from three waters round each. Its metal has taken up no more water there, so the other levels include any that it then binds.", "cluster": {"centre": "Si6", "centre's_charge": 2.12, "centre's_neighbours": [{"atoms": "Si6–O5", "group": "O(Al), which leaves", "length_ang": 1.558, "bond_order": 0.91, "charge": -1.07, "hydrogen_bonds_accepted": 0}, {"atoms": "Si6–F7", "group": "F", "length_ang": 1.598, "bond_order": 0.64, "charge": -0.58, "hydrogen_bonds_accepted": 0, "angle_from_the_leaving_atom": 114}, {"atoms": "Si6–F8", "group": "F", "length_ang": 1.596, "bond_order": 0.64, "charge": -0.58, "hydrogen_bonds_accepted": 0, "angle_from_the_leaving_atom": 113}, {"atoms": "Si6–F9", "group": "F", "length_ang": 1.598, "bond_order": 0.64, "charge": -0.58, "hydrogen_bonds_accepted": 0, "angle_from_the_leaving_atom": 114}], "highest_filled_eV": -10.439, "lowest_empty_eV": 0.563}, "etchant_with_its_waters": {"molecules": "HF + H₃O⁺ + 3 H₂O", "highest_filled_eV": -12.274, "imaginary_modes_counted_as_real_per_cm": ["30i"]}}, "mechanism": "associative: the centre takes a new group, and the bond breaks afterwards", "lowest_path_found": [{"point": "the reactants' complex", "molecules": "AlSiH₉O₆F₃⁺ + F⁻ + 2 H₂O", "free_energy_at_25_C_kJ_per_mol": {"ωB97M-V": -44.3, "PBE0-D3(BJ)": -32.2, "r²SCAN-D4": -45.1, "LC-ωPBE-D3(BJ)": -39.0, "ωB97M-V in C-PCM": -62.6}, "energy_without_thermal_terms_by_ωB97M-V_kJ_per_mol": -133.9, "centre": "Si6", "centre's_charge": 2.09, "centre's_neighbours": [{"atoms": "Si6–O5", "group": "O(Al), which leaves", "length_ang": 1.558, "bond_order": 0.93, "charge": -1.06, "hydrogen_bonds_accepted": 0}, {"atoms": "Si6–F7", "group": "F", "length_ang": 1.6, "bond_order": 0.64, "charge": -0.58, "hydrogen_bonds_accepted": 0, "angle_from_the_leaving_atom": 112}, {"atoms": "Si6–F8", "group": "F", "length_ang": 1.6, "bond_order": 0.63, "charge": -0.58, "hydrogen_bonds_accepted": 0, "angle_from_the_leaving_atom": 115}, {"atoms": "Si6–F9", "group": "F", "length_ang": 1.6, "bond_order": 0.63, "charge": -0.58, "hydrogen_bonds_accepted": 0, "angle_from_the_leaving_atom": 115}]}, {"point": "saddle 1", "what": "Between the two ends of its descents, Si6–F10 forms.", "unstable_mode_per_cm": "175i", "that_mode_mostly_changes": ["Si6–F10"], "free_energy_at_25_C_kJ_per_mol": {"ωB97M-V": -30.2, "PBE0-D3(BJ)": -11.1, "r²SCAN-D4": -27.6, "LC-ωPBE-D3(BJ)": -21.2, "ωB97M-V in C-PCM": -46.4}, "energy_without_thermal_terms_by_ωB97M-V_kJ_per_mol": -119.7, "centre": "Si6", "centre's_charge": 2.04, "centre's_neighbours": [{"atoms": "Si6–O5", "group": "O(Al), which leaves", "length_ang": 1.568, "bond_order": 0.89, "charge": -1.06, "hydrogen_bonds_accepted": 0}, {"atoms": "Si6–F7", "group": "F", "length_ang": 1.642, "bond_order": 0.58, "charge": -0.62, "hydrogen_bonds_accepted": 0, "angle_from_the_leaving_atom": 104}, {"atoms": "Si6–F8", "group": "F", "length_ang": 1.609, "bond_order": 0.62, "charge": -0.58, "hydrogen_bonds_accepted": 0, "angle_from_the_leaving_atom": 120}, {"atoms": "Si6–F9", "group": "F", "length_ang": 1.61, "bond_order": 0.62, "charge": -0.59, "hydrogen_bonds_accepted": 0, "angle_from_the_leaving_atom": 121}, {"atoms": "Si6–F10", "group": "F", "length_ang": 2.268, "bond_order": 0.2, "charge": -0.65, "hydrogen_bonds_accepted": 2, "angle_from_the_leaving_atom": 86}]}, {"point": "intermediate 1", "what": "an adduct", "molecules": "AlSiH₉O₆F₄ + 2 H₂O", "free_energy_at_25_C_kJ_per_mol": {"ωB97M-V": -57.7, "PBE0-D3(BJ)": -35.2, "r²SCAN-D4": -48.9, "LC-ωPBE-D3(BJ)": -47.8, "ωB97M-V in C-PCM": -71.6}, "energy_without_thermal_terms_by_ωB97M-V_kJ_per_mol": -147.3, "centre": "Si6", "centre's_charge": 2.01, "centre's_neighbours": [{"atoms": "Si6–O5", "group": "O(Al), which leaves", "length_ang": 1.594, "bond_order": 0.83, "charge": -1.09, "hydrogen_bonds_accepted": 0}, {"atoms": "Si6–F7", "group": "F", "length_ang": 1.64, "bond_order": 0.59, "charge": -0.61, "hydrogen_bonds_accepted": 0, "angle_from_the_leaving_atom": 122}, {"atoms": "Si6–F8", "group": "F", "length_ang": 1.64, "bond_order": 0.58, "charge": -0.61, "hydrogen_bonds_accepted": 0, "angle_from_the_leaving_atom": 122}, {"atoms": "Si6–F9", "group": "F", "length_ang": 1.754, "bond_order": 0.46, "charge": -0.62, "hydrogen_bonds_accepted": 1, "angle_from_the_leaving_atom": 95}, {"atoms": "Si6–F10", "group": "F", "length_ang": 1.737, "bond_order": 0.47, "charge": -0.62, "hydrogen_bonds_accepted": 1, "angle_from_the_leaving_atom": 94}], "imaginary_modes_counted_as_real_per_cm": ["31i"]}, {"point": "saddle 2", "what": "Between the two ends of its descents, H21 moves from O12 to O5.", "unstable_mode_per_cm": "402i", "that_mode_mostly_changes": ["O12–H21", "O5–H21"], "free_energy_at_25_C_kJ_per_mol": {"ωB97M-V": -29.4, "PBE0-D3(BJ)": -27.0, "r²SCAN-D4": -35.2, "LC-ωPBE-D3(BJ)": -25.2, "ωB97M-V in C-PCM": -37.6}, "energy_without_thermal_terms_by_ωB97M-V_kJ_per_mol": -107.3, "centre": "Si6", "centre's_charge": 2.06, "centre's_neighbours": [{"atoms": "Si6–O5", "group": "OH(Al), which leaves", "length_ang": 1.684, "bond_order": 0.62, "charge": -0.94, "hydrogen_bonds_accepted": 0}, {"atoms": "Si6–F7", "group": "F", "length_ang": 1.641, "bond_order": 0.59, "charge": -0.59, "hydrogen_bonds_accepted": 1, "angle_from_the_leaving_atom": 118}, {"atoms": "Si6–F8", "group": "F", "length_ang": 1.676, "bond_order": 0.54, "charge": -0.64, "hydrogen_bonds_accepted": 0, "angle_from_the_leaving_atom": 91}, {"atoms": "Si6–F9", "group": "F", "length_ang": 1.63, "bond_order": 0.61, "charge": -0.59, "hydrogen_bonds_accepted": 0, "angle_from_the_leaving_atom": 122}, {"atoms": "Si6–F10", "group": "F", "length_ang": 1.691, "bond_order": 0.51, "charge": -0.61, "hydrogen_bonds_accepted": 0, "angle_from_the_leaving_atom": 90}], "other_changing_bonds": [{"atoms": "O5–H21", "length_ang": 1.156, "bond_order": 0.46}, {"atoms": "O12–H21", "length_ang": 1.281, "bond_order": 0.36}]}, {"point": "intermediate 2", "what": "an adduct", "molecules": "AlSiH₅O₄F₄ + 4 H₂O", "free_energy_at_25_C_kJ_per_mol": {"ωB97M-V": -36.7, "PBE0-D3(BJ)": -32.1, "r²SCAN-D4": -38.6, "LC-ωPBE-D3(BJ)": -31.5, "ωB97M-V in C-PCM": -49.4}, "energy_without_thermal_terms_by_ωB97M-V_kJ_per_mol": -114.8, "centre": "Si6", "centre's_charge": 2.07, "centre's_neighbours": [{"atoms": "Si6–O5", "group": "OH(Al), which leaves", "length_ang": 1.699, "bond_order": 0.6, "charge": -0.89, "hydrogen_bonds_accepted": 0}, {"atoms": "Si6–F7", "group": "F", "length_ang": 1.686, "bond_order": 0.51, "charge": -0.6, "hydrogen_bonds_accepted": 0, "angle_from_the_leaving_atom": 88}, {"atoms": "Si6–F8", "group": "F", "length_ang": 1.637, "bond_order": 0.59, "charge": -0.58, "hydrogen_bonds_accepted": 1, "angle_from_the_leaving_atom": 119}, {"atoms": "Si6–F9", "group": "F", "length_ang": 1.625, "bond_order": 0.62, "charge": -0.59, "hydrogen_bonds_accepted": 0, "angle_from_the_leaving_atom": 122}, {"atoms": "Si6–F10", "group": "F", "length_ang": 1.666, "bond_order": 0.55, "charge": -0.63, "hydrogen_bonds_accepted": 0, "angle_from_the_leaving_atom": 91}]}, {"point": "saddle 3", "what": "Between the two ends of its descents, Si6–O12 forms.", "unstable_mode_per_cm": "74i", "that_mode_mostly_changes": ["Si6–O12"], "free_energy_at_25_C_kJ_per_mol": {"ωB97M-V": -25.8, "PBE0-D3(BJ)": -6.9, "r²SCAN-D4": -20.1, "LC-ωPBE-D3(BJ)": -15.9, "ωB97M-V in C-PCM": -41.6}, "energy_without_thermal_terms_by_ωB97M-V_kJ_per_mol": -109.8, "centre": "Si6", "centre's_charge": 2.05, "centre's_neighbours": [{"atoms": "Si6–O5", "group": "OH(Al), which leaves", "length_ang": 1.725, "bond_order": 0.57, "charge": -0.85, "hydrogen_bonds_accepted": 0}, {"atoms": "Si6–F7", "group": "F", "length_ang": 1.628, "bond_order": 0.59, "charge": -0.6, "hydrogen_bonds_accepted": 0, "angle_from_the_leaving_atom": 107}, {"atoms": "Si6–F8", "group": "F", "length_ang": 1.648, "bond_order": 0.59, "charge": -0.61, "hydrogen_bonds_accepted": 0, "angle_from_the_leaving_atom": 148}, {"atoms": "Si6–F9", "group": "F", "length_ang": 1.672, "bond_order": 0.54, "charge": -0.63, "hydrogen_bonds_accepted": 0, "angle_from_the_leaving_atom": 88}, {"atoms": "Si6–F10", "group": "F", "length_ang": 1.664, "bond_order": 0.54, "charge": -0.61, "hydrogen_bonds_accepted": 0, "angle_from_the_leaving_atom": 88}, {"atoms": "Si6–O12", "group": "OH₂", "length_ang": 2.898, "bond_order": 0.06, "charge": -0.72, "hydrogen_bonds_accepted": 1, "angle_from_the_leaving_atom": 72}]}, {"point": "intermediate 3", "what": "an adduct", "molecules": "AlSiH₁₁O₇F₄ + H₂O", "free_energy_at_25_C_kJ_per_mol": {"ωB97M-V": -50.6, "PBE0-D3(BJ)": -27.0, "r²SCAN-D4": -44.9, "LC-ωPBE-D3(BJ)": -44.3, "ωB97M-V in C-PCM": -61.5}, "energy_without_thermal_terms_by_ωB97M-V_kJ_per_mol": -147.1, "centre": "Si6", "centre's_charge": 1.99, "centre's_neighbours": [{"atoms": "Si6–O5", "group": "OH(Al), which leaves", "length_ang": 1.805, "bond_order": 0.48, "charge": -0.85, "hydrogen_bonds_accepted": 0}, {"atoms": "Si6–F7", "group": "F", "length_ang": 1.721, "bond_order": 0.47, "charge": -0.61, "hydrogen_bonds_accepted": 1, "angle_from_the_leaving_atom": 89}, {"atoms": "Si6–F8", "group": "F", "length_ang": 1.679, "bond_order": 0.53, "charge": -0.64, "hydrogen_bonds_accepted": 0, "angle_from_the_leaving_atom": 175}, {"atoms": "Si6–F9", "group": "F", "length_ang": 1.684, "bond_order": 0.52, "charge": -0.65, "hydrogen_bonds_accepted": 0, "angle_from_the_leaving_atom": 89}, {"atoms": "Si6–F10", "group": "F", "length_ang": 1.678, "bond_order": 0.54, "charge": -0.64, "hydrogen_bonds_accepted": 0, "angle_from_the_leaving_atom": 92}, {"atoms": "Si6–O11", "group": "OH₂", "length_ang": 1.867, "bond_order": 0.42, "charge": -0.72, "hydrogen_bonds_accepted": 0, "angle_from_the_leaving_atom": 87}]}, {"point": "saddle 4", "what": "Between the two ends of its descents, H15 moves from O11 to O1.", "unstable_mode_per_cm": "290i", "that_mode_mostly_changes": ["O1–H15", "O11–H15"], "free_energy_at_25_C_kJ_per_mol": {"ωB97M-V": -54.2, "PBE0-D3(BJ)": -32.1, "r²SCAN-D4": -50.5, "LC-ωPBE-D3(BJ)": -49.4, "ωB97M-V in C-PCM": -64.9}, "energy_without_thermal_terms_by_ωB97M-V_kJ_per_mol": -145.8, "note": "By ωB97M-V, with the thermal terms, it lies under a neighbouring minimum, and so is no barrier from that side.", "centre": "Si6", "centre's_charge": 1.99, "centre's_neighbours": [{"atoms": "Si6–O5", "group": "OH(Al), which leaves", "length_ang": 1.816, "bond_order": 0.47, "charge": -0.85, "hydrogen_bonds_accepted": 0}, {"atoms": "Si6–F7", "group": "F", "length_ang": 1.729, "bond_order": 0.46, "charge": -0.61, "hydrogen_bonds_accepted": 1, "angle_from_the_leaving_atom": 88}, {"atoms": "Si6–F8", "group": "F", "length_ang": 1.682, "bond_order": 0.53, "charge": -0.64, "hydrogen_bonds_accepted": 0, "angle_from_the_leaving_atom": 176}, {"atoms": "Si6–F9", "group": "F", "length_ang": 1.687, "bond_order": 0.52, "charge": -0.65, "hydrogen_bonds_accepted": 0, "angle_from_the_leaving_atom": 89}, {"atoms": "Si6–F10", "group": "F", "length_ang": 1.683, "bond_order": 0.53, "charge": -0.64, "hydrogen_bonds_accepted": 0, "angle_from_the_leaving_atom": 91}, {"atoms": "Si6–O11", "group": "OH₂", "length_ang": 1.833, "bond_order": 0.45, "charge": -0.76, "hydrogen_bonds_accepted": 0, "angle_from_the_leaving_atom": 88}], "other_changing_bonds": [{"atoms": "O1–H15", "length_ang": 1.28, "bond_order": 0.35}, {"atoms": "O11–H15", "length_ang": 1.14, "bond_order": 0.48}]}, {"point": "intermediate 4", "what": "an adduct", "molecules": "AlSiH₁₁O₇F₄ + H₂O", "free_energy_at_25_C_kJ_per_mol": {"ωB97M-V": -70.0, "PBE0-D3(BJ)": -44.5, "r²SCAN-D4": -62.4, "LC-ωPBE-D3(BJ)": -62.7, "ωB97M-V in C-PCM": -80.2}, "energy_without_thermal_terms_by_ωB97M-V_kJ_per_mol": -167.5, "centre": "Si6", "centre's_charge": 1.97, "centre's_neighbours": [{"atoms": "Si6–O5", "group": "OH(Al), which leaves", "length_ang": 1.839, "bond_order": 0.45, "charge": -0.85, "hydrogen_bonds_accepted": 0}, {"atoms": "Si6–F7", "group": "F", "length_ang": 1.698, "bond_order": 0.52, "charge": -0.65, "hydrogen_bonds_accepted": 0, "angle_from_the_leaving_atom": 87}, {"atoms": "Si6–F8", "group": "F", "length_ang": 1.727, "bond_order": 0.47, "charge": -0.61, "hydrogen_bonds_accepted": 1, "angle_from_the_leaving_atom": 89}, {"atoms": "Si6–F9", "group": "F", "length_ang": 1.727, "bond_order": 0.47, "charge": -0.62, "hydrogen_bonds_accepted": 1, "angle_from_the_leaving_atom": 89}, {"atoms": "Si6–F10", "group": "F", "length_ang": 1.689, "bond_order": 0.53, "charge": -0.64, "hydrogen_bonds_accepted": 0, "angle_from_the_leaving_atom": 177}, {"atoms": "Si6–O12", "group": "OH", "length_ang": 1.759, "bond_order": 0.54, "charge": -0.87, "hydrogen_bonds_accepted": 1, "angle_from_the_leaving_atom": 90}]}, {"point": "saddle 5", "what": "Between the two ends of its descents, Si6–O5 breaks.", "unstable_mode_per_cm": "71i", "that_mode_mostly_changes": ["O5–Si6"], "free_energy_at_25_C_kJ_per_mol": {"ωB97M-V": -28.4, "PBE0-D3(BJ)": -3.9, "r²SCAN-D4": -21.1, "LC-ωPBE-D3(BJ)": -17.2, "ωB97M-V in C-PCM": -40.7}, "energy_without_thermal_terms_by_ωB97M-V_kJ_per_mol": -120.9, "centre": "Si6", "centre's_charge": 2.04, "centre's_neighbours": [{"atoms": "Si6–O5", "group": "OH(Al), which leaves", "length_ang": 2.934, "bond_order": 0.06, "charge": -0.92, "hydrogen_bonds_accepted": 1}, {"atoms": "Si6–F7", "group": "F", "length_ang": 1.647, "bond_order": 0.58, "charge": -0.6, "hydrogen_bonds_accepted": 0, "angle_from_the_leaving_atom": 69}, {"atoms": "Si6–F8", "group": "F", "length_ang": 1.703, "bond_order": 0.49, "charge": -0.6, "hydrogen_bonds_accepted": 1, "angle_from_the_leaving_atom": 82}, {"atoms": "Si6–F9", "group": "F", "length_ang": 1.682, "bond_order": 0.54, "charge": -0.64, "hydrogen_bonds_accepted": 0, "angle_from_the_leaving_atom": 90}, {"atoms": "Si6–F10", "group": "F", "length_ang": 1.629, "bond_order": 0.59, "charge": -0.61, "hydrogen_bonds_accepted": 0, "angle_from_the_leaving_atom": 173}, {"atoms": "Si6–O12", "group": "OH", "length_ang": 1.687, "bond_order": 0.66, "charge": -0.87, "hydrogen_bonds_accepted": 1, "angle_from_the_leaving_atom": 75}], "other_imaginary_modes_counted_as_real_per_cm": ["47i"]}, {"point": "the products' complex", "molecules": "SiHOF₄⁻ + AlH₆O₄⁺ + 3 H₂O", "free_energy_at_25_C_kJ_per_mol": {"ωB97M-V": -31.9, "PBE0-D3(BJ)": -29.8, "r²SCAN-D4": -31.6, "LC-ωPBE-D3(BJ)": -27.7, "ωB97M-V in C-PCM": -40.5}, "energy_without_thermal_terms_by_ωB97M-V_kJ_per_mol": -115.1, "centre": "Si6", "centre's_charge": 2.06, "centre's_neighbours": [{"atoms": "Si6–O5", "group": "OH(Al), which leaves", "length_ang": 4.42, "bond_order": 0, "charge": -0.98, "hydrogen_bonds_accepted": 0}, {"atoms": "Si6–F7", "group": "F", "length_ang": 1.712, "bond_order": 0.48, "charge": -0.6, "hydrogen_bonds_accepted": 1}, {"atoms": "Si6–F8", "group": "F", "length_ang": 1.631, "bond_order": 0.6, "charge": -0.6, "hydrogen_bonds_accepted": 0}, {"atoms": "Si6–F9", "group": "F", "length_ang": 1.63, "bond_order": 0.6, "charge": -0.6, "hydrogen_bonds_accepted": 0}, {"atoms": "Si6–F10", "group": "F", "length_ang": 1.684, "bond_order": 0.53, "charge": -0.64, "hydrogen_bonds_accepted": 0}, {"atoms": "Si6–O12", "group": "OH", "length_ang": 1.67, "bond_order": 0.68, "charge": -0.87, "hydrogen_bonds_accepted": 1}]}], "barrier": {"at_25_C_kJ_per_mol": {"ωB97M-V": 41.5, "PBE0-D3(BJ)": 40.6, "r²SCAN-D4": 41.3, "LC-ωPBE-D3(BJ)": 45.5, "ωB97M-V in C-PCM": 39.6}, "range_over_the_methods_kJ_per_mol": 5.9, "that_range_as_percent_of_ωB97M-V's_barrier": 14, "by_ωB97M-V_it_runs": "from intermediate 4 to saddle 5", "its_parts_by_ωB97M-V_kJ_per_mol": {"energy_in_a_vacuum": 7.3, "the_continuum": 39.4, "zero_point_energy": -2.8, "thermal_enthalpy": 1.0, "minus_T_times_entropy": -3.3}, "the_same_rise_by_the_structures'_B3LYP-D4_kJ_per_mol": 43.5}, "rates": [{"celsius": 25, "barrier_by_ωB97M-V_kJ_per_mol": 41.5, "log10_of_the_rate_per_second_with_1_mol_per_L_of_etchant_with_its_parts_together": {"ωB97M-V": 5.5, "PBE0-D3(BJ)": 5.7, "r²SCAN-D4": 5.6, "LC-ωPBE-D3(BJ)": 4.8, "ωB97M-V in C-PCM": 5.8}}, {"celsius": 80, "barrier_by_ωB97M-V_kJ_per_mol": 41.4, "log10_of_the_rate_per_second_with_1_mol_per_L_of_etchant_with_its_parts_together": {"ωB97M-V": 6.8, "PBE0-D3(BJ)": 6.9, "r²SCAN-D4": 6.8, "LC-ωPBE-D3(BJ)": 6.2, "ωB97M-V in C-PCM": 7.1}}], "ways_into_side_wells": [{"from": "the reactants' complex", "to": "an adduct", "point": "saddle 6", "what": "Between the two ends of its descents, Si6–O12 forms.", "unstable_mode_per_cm": "64i", "that_mode_mostly_changes": ["Si6–O12"], "free_energy_at_25_C_kJ_per_mol": {"ωB97M-V": -18.6, "PBE0-D3(BJ)": -16.1, "r²SCAN-D4": -17.6, "LC-ωPBE-D3(BJ)": -13.3, "ωB97M-V in C-PCM": -36.7}, "energy_without_thermal_terms_by_ωB97M-V_kJ_per_mol": -88.8, "centre": "Si6", "centre's_charge": 2.08, "centre's_neighbours": [{"atoms": "Si6–O5", "group": "O(Al), which leaves", "length_ang": 1.57, "bond_order": 0.85, "charge": -1.06, "hydrogen_bonds_accepted": 0}, {"atoms": "Si6–F7", "group": "F", "length_ang": 1.599, "bond_order": 0.64, "charge": -0.58, "hydrogen_bonds_accepted": 0, "angle_from_the_leaving_atom": 118}, {"atoms": "Si6–F8", "group": "F", "length_ang": 1.622, "bond_order": 0.6, "charge": -0.6, "hydrogen_bonds_accepted": 0, "angle_from_the_leaving_atom": 106}, {"atoms": "Si6–F9", "group": "F", "length_ang": 1.599, "bond_order": 0.63, "charge": -0.58, "hydrogen_bonds_accepted": 0, "angle_from_the_leaving_atom": 119}, {"atoms": "Si6–O12", "group": "OH₂", "length_ang": 2.519, "bond_order": 0.14, "charge": -0.78, "hydrogen_bonds_accepted": 0, "angle_from_the_leaving_atom": 84}]}, {"from": "an adduct", "to": "an adduct", "point": "saddle 7", "what": "Between the two ends of its descents, H19 moves from O4 to O11, H21 moves from O14 to O5, H25 moves from O13 to O12 and H26 moves from O11 to O14.", "unstable_mode_per_cm": "479i", "that_mode_mostly_changes": ["O13–H25", "O12–H25"], "free_energy_at_25_C_kJ_per_mol": {"ωB97M-V": 11.9, "PBE0-D3(BJ)": 5.3, "r²SCAN-D4": -2.7, "LC-ωPBE-D3(BJ)": 7.9, "ωB97M-V in C-PCM": -1.9}, "energy_without_thermal_terms_by_ωB97M-V_kJ_per_mol": -55.4, "centre": "Si6", "centre's_charge": 2.04, "centre's_neighbours": [{"atoms": "Si6–O5", "group": "OH(Al), which leaves", "length_ang": 1.704, "bond_order": 0.59, "charge": -0.89, "hydrogen_bonds_accepted": 0}, {"atoms": "Si6–F7", "group": "F", "length_ang": 1.675, "bond_order": 0.55, "charge": -0.63, "hydrogen_bonds_accepted": 0, "angle_from_the_leaving_atom": 91}, {"atoms": "Si6–F8", "group": "F", "length_ang": 1.632, "bond_order": 0.6, "charge": -0.6, "hydrogen_bonds_accepted": 0, "angle_from_the_leaving_atom": 117}, {"atoms": "Si6–F9", "group": "F", "length_ang": 1.634, "bond_order": 0.6, "charge": -0.6, "hydrogen_bonds_accepted": 0, "angle_from_the_leaving_atom": 117}, {"atoms": "Si6–O13", "group": "OH", "length_ang": 1.751, "bond_order": 0.54, "charge": -0.8, "hydrogen_bonds_accepted": 1, "angle_from_the_leaving_atom": 94}], "other_changing_bonds": [{"atoms": "O5–H21", "length_ang": 1.065, "bond_order": 0.57}, {"atoms": "O12–H25", "length_ang": 1.167, "bond_order": 0.46}, {"atoms": "O13–H25", "length_ang": 1.247, "bond_order": 0.38}, {"atoms": "O14–H21", "length_ang": 1.442, "bond_order": 0.23}]}, {"from": "intermediate 4", "to": "an adduct", "point": "saddle 8", "what": "Between the two ends of its descents, Si6–F10 breaks.", "unstable_mode_per_cm": "48i", "that_mode_mostly_changes": ["Si6–F10"], "free_energy_at_25_C_kJ_per_mol": {"ωB97M-V": -12.3, "PBE0-D3(BJ)": 6.4, "r²SCAN-D4": -10.0, "LC-ωPBE-D3(BJ)": -8.7, "ωB97M-V in C-PCM": -22.9}, "energy_without_thermal_terms_by_ωB97M-V_kJ_per_mol": -107.7, "centre": "Si6", "centre's_charge": 2.02, "centre's_neighbours": [{"atoms": "Si6–O5", "group": "OH(Al), which leaves", "length_ang": 1.782, "bond_order": 0.51, "charge": -0.84, "hydrogen_bonds_accepted": 0}, {"atoms": "Si6–F7", "group": "F", "length_ang": 1.679, "bond_order": 0.55, "charge": -0.63, "hydrogen_bonds_accepted": 0, "angle_from_the_leaving_atom": 168}, {"atoms": "Si6–F8", "group": "F", "length_ang": 1.629, "bond_order": 0.59, "charge": -0.6, "hydrogen_bonds_accepted": 0, "angle_from_the_leaving_atom": 96}, {"atoms": "Si6–F9", "group": "F", "length_ang": 1.65, "bond_order": 0.58, "charge": -0.6, "hydrogen_bonds_accepted": 0, "angle_from_the_leaving_atom": 87}, {"atoms": "Si6–F10", "group": "F", "length_ang": 3.164, "bond_order": 0.03, "charge": -0.69, "hydrogen_bonds_accepted": 2, "angle_from_the_leaving_atom": 77}, {"atoms": "Si6–O13", "group": "OH", "length_ang": 1.676, "bond_order": 0.67, "charge": -0.87, "hydrogen_bonds_accepted": 1, "angle_from_the_leaving_atom": 87}]}], "net_reaction": {"about": "That bond's reaction with the neutral reagent, between separate molecules in the continuum with no explicit water, each at 1 mol/L but for water, which is pure. Against eight measured equilibria, ωB97M-V's net reactions are 28 kJ/mol (109%) too favourable for the four in which HF replaces a borate's OH, and 6 (47%) off on average for the rest. Against the NBS tables (Wagman et al., J. Phys. Chem. Ref. Data 11, Suppl. 2, 1982), ωB97M-V in SMD hydrates a lone HF 14 kJ/mol (43%) too weakly, and a water 4 kJ/mol (16%) too strongly, which by itself makes the side with HF too high.", "smiles": "F + [OH][Al-]([OH])([OH])[O][Si](F)(F)F >> F[Si](F)(F)F + [OH][Al-]([OH])([OH])[OH]", "free_energy_at_25_C_kJ_per_mol": {"ωB97M-V": 29.8, "PBE0-D3(BJ)": 31.1, "r²SCAN-D4": 26.6, "LC-ωPBE-D3(BJ)": 33.4, "CCSD(T)": 28.3, "ωB97M-V in C-PCM": 38.6}, "energy_without_thermal_terms_by_ωB97M-V_kJ_per_mol": 39.2}, "other_saddles_or_held_points": {"about": "These are the structures' own B3LYP-D4 energies, with no thermal terms, above the reactants' complex. None is on the paths above.", "list": [{"between": ["intermediate 1", "an adduct"], "is_a_saddle": true, "energy_kJ_per_mol": 35.8, "changing_bonds_ang": ["Si–O 2.94"]}, {"between": ["the products' complex", "intermediate 3"], "is_a_saddle": true, "energy_kJ_per_mol": 41.0, "changing_bonds_ang": ["O–H 1.03", "O–Si 2.88", "O–H 1.51"]}, {"between": ["intermediate 3", "intermediate 1"], "is_a_saddle": true, "energy_kJ_per_mol": 43.3, "changing_bonds_ang": ["O–H 1.41", "Si–O 2.41", "O–H 1.08"]}, {"between": ["intermediate 3", "a side reaction's product"], "is_a_saddle": true, "energy_kJ_per_mol": 55.9, "changing_bonds_ang": ["Al–F 2.84", "O–H 1.27", "O–H 1.51", "O–H 1.04", "O–H 1.17"]}, {"between": ["intermediate 4", "an adduct"], "is_a_saddle": true, "energy_kJ_per_mol": 66.7, "changing_bonds_ang": ["O–H 1.34", "O–H 1.12", "O–H 1.11", "O–H 1.32"]}, {"between": ["an adduct", "an adduct"], "is_a_saddle": true, "energy_kJ_per_mol": 70.1, "changing_bonds_ang": ["Si–F 2.34", "F–H 1.06", "O–H 1.32"]}]}, "starts_in_the_search": 29309, "series": ["SiF₃ bound to a metal through O, in which what changes is the group that leaves", "SiF₃–OAl(OH)₃⁻ with each etchant"], "structures_ang": {"the separate cluster": ["O 0.251 -2.319 -0.936", "Al 0.578 -0.609 -0.702", "O 2.330 -0.507 -0.770", "O -0.281 0.478 -1.791", "O -0.008 -0.087 0.903", "Si -0.920 0.915 1.673", "F -2.454 0.888 1.229", "F -0.944 0.640 3.246", "F -0.482 2.444 1.530", "H -0.675 -2.593 -0.948", "H 2.725 0.372 -0.695", "H -0.120 0.378 -2.739"], "the reactants' complex": ["O -0.442 -0.588 1.761", "Al 0.233 -0.054 -0.034", "O 1.444 -1.404 -0.057", "O -1.085 -1.308 -0.805", "O 1.290 1.235 0.736", "Si 1.657 1.653 2.192", "F 2.759 2.813 2.226", "F 2.281 0.492 3.099", "F 0.448 2.238 3.061", "F -2.942 0.209 -1.611", "O 0.697 -2.974 1.933", "O 0.701 0.582 -1.828", "O -1.295 0.930 -3.496", "O -1.260 1.207 -0.047", "H -1.391 -0.506 1.942", "H 2.359 -1.113 0.052", "H -1.899 -0.867 -1.208", "H -0.724 -1.917 -1.468", "H 1.386 -3.052 2.610", "H -2.030 0.702 -2.864", "H 1.132 -2.513 1.156", "H 1.372 0.041 -2.272", "H -0.036 0.744 -2.501", "H -0.156 -1.507 2.025", "H -1.439 1.857 -3.742", "H -1.030 2.136 -0.200", "H -2.030 0.966 -0.662"], "saddle 1": ["O 2.216 0.606 -3.372", "Al 0.474 -0.146 -0.307", "O 0.557 -1.610 0.998", "O -1.268 -0.715 -0.960", "O -0.318 0.899 0.931", "Si -1.512 1.624 1.643", "F -0.819 2.968 2.284", "F -2.098 1.057 3.031", "F -2.632 2.397 0.784", "F -2.774 -0.114 0.916", "O 0.409 1.379 -1.573", "O 1.342 -1.106 -1.577", "O 2.235 0.500 0.403", "O -1.705 -2.080 2.232", "H 1.986 -0.187 -2.802", "H 0.892 -2.462 0.679", "H -1.981 -0.534 -0.254", "H 1.055 1.327 -2.330", "H -1.352 -1.637 -1.247", "H 0.470 2.267 -1.189", "H -1.684 -1.886 3.182", "H 1.865 0.408 -4.253", "H 1.995 -1.750 -1.275", "H 2.945 0.646 -0.245", "H 2.202 1.292 0.965", "H -2.214 -1.332 1.815", "H -0.285 -1.811 1.521"], "intermediate 1": ["O 1.888 -0.791 -2.161", "Al 0.629 -0.062 -1.108", "O -0.149 -1.846 -0.833", "O -0.582 0.193 -2.702", "O -0.689 0.614 -0.118", "Si -1.286 1.716 0.867", "F -2.495 2.722 0.402", "F -0.732 1.918 2.397", "F -0.156 2.966 0.379", "F -2.500 0.653 1.510", "O 1.339 1.782 -1.407", "O 1.787 -0.249 0.471", "O 0.745 -1.300 2.648", "O -1.628 -1.887 1.396", "H 2.231 -0.235 -2.872", "H 0.440 -2.614 -0.885", "H -0.168 0.279 -3.576", "H 2.298 1.909 -1.333", "H -1.236 0.908 -2.630", "H 0.907 2.397 -0.763", "H -0.149 -1.576 2.335", "H -2.301 -2.547 1.621", "H 2.614 -0.726 0.301", "H 1.400 -0.626 1.320", "H 0.580 -0.638 3.336", "H -2.070 -1.006 1.425", "H -0.718 -1.952 -0.021"], "saddle 2": ["O -1.019 -0.734 2.351", "Al 0.355 0.232 1.875", "O -0.464 1.732 1.210", "O 1.417 0.575 3.193", "O 1.124 -0.532 0.420", "Si 2.529 -0.036 -0.364", "F 2.373 0.981 -1.642", "F 2.451 -1.348 -1.404", "F 4.012 -0.507 0.122", "F 2.635 1.297 0.671", "O -0.255 0.314 -2.784", "O -0.417 -1.774 -0.995", "O -1.916 1.325 -0.794", "O -2.661 -1.092 0.294", "H -0.853 -1.565 2.817", "H 0.023 2.569 1.150", "H 2.257 1.005 2.985", "H -1.058 1.620 0.346", "H -0.497 0.357 -3.722", "H -2.175 -1.002 1.162", "H 0.411 -1.179 -0.219", "H 0.653 0.659 -2.729", "H -0.431 -1.185 -1.788", "H -1.315 -1.659 -0.579", "H -1.346 1.043 -1.547", "H -2.358 0.496 -0.494", "H -3.473 -1.592 0.464"], "intermediate 2": ["O 0.984 -1.326 0.446", "Al -0.803 -1.262 0.093", "O -1.716 -2.467 0.926", "O -0.975 -1.402 -1.636", "O -1.257 0.483 0.437", "Si -1.375 1.227 1.960", "F -1.070 -0.282 2.649", "F -0.022 1.809 2.673", "F -2.780 1.319 2.770", "F -1.660 2.700 1.237", "O 1.973 -0.364 2.672", "O 2.544 -0.482 -1.430", "O -1.239 1.958 -1.601", "O 0.461 0.357 -2.979", "H 1.619 -1.029 -0.299", "H -1.787 -2.394 1.887", "H -1.147 -2.273 -2.020", "H -1.276 1.122 -0.400", "H 1.372 -0.984 1.316", "H 1.453 0.436 2.866", "H 2.883 -0.051 2.552", "H 1.906 -0.147 -2.109", "H 3.037 -1.195 -1.866", "H -0.876 2.831 -1.385", "H -0.580 1.529 -2.205", "H -0.099 -0.387 -2.610", "H 0.429 0.276 -3.945"], "saddle 3": ["O 0.034 -1.671 -0.777", "Al 1.068 -0.187 -1.201", "O 1.049 0.564 -2.783", "O 2.226 0.285 0.052", "O -0.311 0.890 -0.368", "Si -1.957 1.276 -0.709", "F -1.949 2.662 -1.562", "F -3.547 0.870 -0.555", "F -2.035 1.991 0.801", "F -1.856 0.252 -2.017", "O 0.902 1.401 1.996", "O -1.907 -1.204 0.790", "O -0.890 -0.340 3.124", "O 2.312 -1.542 -2.017", "H 0.319 -2.592 -0.867", "H 2.878 -2.076 -1.435", "H 3.107 -0.110 0.038", "H 1.618 1.016 1.414", "H 1.192 2.286 2.261", "H -1.573 -0.954 1.695", "H -2.626 -1.840 0.920", "H -0.014 1.233 0.515", "H -0.759 -1.592 -0.133", "H -0.197 0.291 2.815", "H 2.885 -1.211 -2.729", "H -0.416 -1.006 3.644", "H 0.446 1.306 -2.910"], "intermediate 3": ["O 1.088 0.452 -1.133", "Al 0.998 -0.293 0.566", "O 0.664 -1.100 2.369", "O 0.850 -2.116 -0.185", "O -0.932 -0.177 0.452", "Si -2.283 -0.528 -0.692", "F -1.631 -2.105 -0.911", "F -3.437 -0.846 -1.869", "F -2.815 1.060 -0.506", "F -3.265 -1.069 0.556", "O -1.158 0.053 -2.063", "O 0.830 1.488 1.448", "O 0.639 3.079 -0.669", "O 2.739 -0.488 0.948", "H -0.145 0.221 -1.765", "H -0.198 -0.975 2.797", "H 1.152 -2.838 0.391", "H 1.845 0.192 -1.677", "H 0.812 2.190 -1.073", "H -1.160 -0.508 -2.854", "H -1.240 0.471 1.103", "H 1.341 -0.951 3.049", "H 0.728 2.237 0.793", "H -0.274 3.297 -0.916", "H 1.575 1.718 2.025", "H -0.069 -2.338 -0.475", "H 3.346 -0.127 0.289"], "saddle 4": ["O 1.000 0.428 -1.142", "Al 0.962 -0.333 0.580", "O 0.666 -1.105 2.407", "O 0.772 -2.169 -0.091", "O -0.955 -0.216 0.498", "Si -2.317 -0.556 -0.654", "F -1.700 -2.160 -0.839", "F -3.502 -0.884 -1.801", "F -2.831 1.041 -0.476", "F -3.293 -1.062 0.620", "O -1.204 -0.024 -2.010", "O 0.876 1.447 1.445", "O 0.768 3.095 -0.625", "O 2.720 -0.576 0.817", "H -0.128 0.187 -1.696", "H -0.163 -0.932 2.882", "H -0.132 -2.360 -0.447", "H 1.736 0.153 -1.706", "H 0.840 2.216 -1.070", "H -1.204 -0.611 -2.781", "H -1.278 0.380 1.190", "H 1.387 -0.985 3.046", "H 0.816 2.212 0.803", "H -0.119 3.422 -0.841", "H 1.594 1.649 2.065", "H 1.414 -2.439 -0.767", "H 3.277 0.180 0.592"], "intermediate 4": ["O 0.746 1.881 -0.794", "Al -0.784 0.693 -0.800", "O -2.110 -0.764 -0.916", "O -1.168 1.037 1.047", "O 0.418 -0.670 -0.238", "Si 0.603 -1.956 1.064", "F 1.210 -2.968 -0.158", "F -1.007 -2.481 0.724", "F 2.198 -1.369 1.371", "F 0.804 -3.184 2.205", "O -1.919 1.913 -1.446", "O -0.061 -0.847 2.256", "O -0.244 0.184 -2.653", "O 2.611 1.284 0.947", "H 1.490 1.688 -0.138", "H -1.878 -1.518 -0.318", "H -2.102 1.140 1.289", "H 0.991 -0.916 -0.978", "H -2.311 2.514 -0.800", "H -0.035 0.917 -3.257", "H 2.522 0.314 1.090", "H 0.610 -0.513 2.868", "H -0.758 0.303 1.657", "H 0.557 2.832 -0.761", "H -0.858 -0.398 -3.131", "H 3.519 1.418 0.636", "H -3.041 -0.535 -0.767"], "saddle 5": ["O -0.051 2.745 -1.333", "Al 0.096 1.008 -0.907", "O -1.890 0.838 -0.942", "O 0.085 1.351 1.023", "O 0.208 -0.764 -0.540", "Si -1.414 -2.003 1.567", "F -1.706 -2.715 0.111", "F -2.497 -0.770 1.110", "F -0.191 -3.128 1.832", "F -2.465 -2.685 2.609", "O 2.086 1.085 -0.889", "O -0.516 -0.817 2.363", "O 2.604 -1.212 0.396", "O 0.103 0.612 -2.869", "H 0.490 3.361 -0.823", "H -2.236 0.266 -0.218", "H -0.171 0.559 1.587", "H -0.220 -1.384 -1.141", "H 2.501 0.350 -0.360", "H 2.495 1.917 -0.605", "H 0.409 1.334 -3.442", "H 0.313 -1.152 2.737", "H -0.436 2.109 1.329", "H 1.640 -1.226 0.113", "H 2.588 -1.156 1.363", "H 0.550 -0.196 -3.171", "H -2.377 1.676 -0.902"], "the products' complex": ["O 0.189 1.119 -0.986", "Al 1.135 0.911 0.558", "O 0.653 -0.767 1.111", "O 0.509 1.959 1.793", "O 2.782 0.960 0.053", "Si 1.251 -2.291 -2.521", "F 0.410 -2.298 -1.030", "F 2.632 -2.613 -1.714", "F 0.353 -3.564 -2.997", "F 2.081 -2.307 -3.986", "O -1.458 -1.001 2.537", "O 0.735 -0.721 -2.766", "O -2.126 1.582 2.055", "O -2.349 1.431 -0.653", "H -0.823 1.233 -0.898", "H 0.586 -1.432 0.381", "H 0.849 2.861 1.865", "H -1.169 1.859 2.044", "H -1.272 -1.163 3.475", "H 0.364 0.429 -1.699", "H -2.416 1.496 0.333", "H 3.484 0.775 0.691", "H -1.833 -0.084 2.493", "H -2.594 2.202 2.635", "H 1.039 -0.322 -3.595", "H -2.837 0.627 -0.892", "H -0.175 -0.883 1.713"], "saddle 6": ["O -0.501 -0.471 2.626", "Al 0.075 -0.564 0.952", "O 0.216 1.132 0.322", "O 1.703 -1.181 0.873", "O -1.092 -1.373 -0.039", "Si -1.637 -2.256 -1.217", "F -2.636 -1.571 -2.261", "F -2.667 -3.308 -0.537", "F -0.646 -3.293 -1.923", "F 0.175 1.289 4.080", "O 2.408 -1.265 -1.742", "O -0.154 -0.813 -2.653", "O 0.575 3.028 2.035", "O -1.065 1.773 -1.875", "H -1.427 -0.700 2.799", "H 0.373 1.915 0.953", "H 1.908 -2.007 1.333", "H 1.477 3.385 2.034", "H 3.052 -0.560 -1.905", "H -0.130 0.499 3.454", "H -2.031 1.828 -1.789", "H 0.782 -0.904 -2.355", "H 2.238 -1.241 -0.764", "H 0.495 2.518 2.874", "H -0.402 0.113 -2.462", "H -0.797 2.592 -2.322", "H -0.290 1.434 -0.491"], "saddle 7": ["O -0.830 -1.844 0.449", "Al -0.381 -0.732 -0.835", "O 0.996 -1.237 -1.836", "O -1.779 -0.385 -1.816", "O 0.183 0.801 0.009", "Si 1.407 1.229 1.115", "F 0.776 2.773 1.264", "F 1.099 0.963 2.695", "F 2.776 1.867 0.491", "F 3.273 -1.093 -1.227", "O -3.666 1.236 -0.801", "O 1.123 -2.332 1.980", "O 2.153 -0.355 1.068", "O -1.407 2.662 -0.531", "H -1.425 -2.574 0.225", "H 0.841 -1.889 -2.536", "H -1.633 -0.042 -2.709", "H 2.254 -1.178 -1.545", "H -3.056 0.536 -1.160", "H -4.019 0.870 0.024", "H -0.481 1.605 -0.207", "H 0.902 -2.222 2.920", "H 0.247 -2.255 1.438", "H 2.698 -0.593 0.281", "H 1.673 -1.376 1.598", "H -2.318 2.258 -0.548", "H -1.405 3.308 0.193"], "saddle 8": ["O -1.057 1.926 1.653", "Al -0.692 0.050 1.093", "O 0.983 0.096 2.107", "O -0.297 -1.703 0.457", "O 0.332 0.899 -0.325", "Si 1.848 0.739 -1.249", "F 3.145 0.280 -2.211", "F 2.359 2.262 -0.978", "F 0.934 0.860 -2.618", "F 0.402 -2.017 -1.818", "O -2.170 0.166 -0.161", "O -1.632 -0.645 -2.573", "O 2.381 -0.275 -0.025", "O -1.687 -0.455 2.490", "H -1.496 2.008 2.517", "H 1.724 -0.113 1.470", "H 0.243 -2.256 1.040", "H 0.042 -1.862 -0.543", "H -3.003 -0.224 0.147", "H -0.826 -1.205 -2.361", "H -0.254 1.519 -0.788", "H 1.038 -0.530 2.846", "H -1.264 0.132 -3.022", "H -0.323 2.562 1.652", "H 3.247 -0.682 -0.172", "H -2.015 -0.150 -1.117", "H -1.962 -1.381 2.490"]}, "run_times": ["search by a learned potential (OrbMol-v2) plus a model of solvation, 3 runs (27 atoms): 554 to 1,124 s each on 32 vCPUs (AMD EPYC, Intel Xeon).", "convergence of saddles, with the descents to their ends, by B3LYP-D4 in C-PCM water, in PySCF, 32 runs (27 atoms): 328 to 1,816 s each on 16 vCPUs (AMD EPYC, Intel Xeon).", "relaxation of the lowest candidates by B3LYP-D4 in C-PCM water, in PySCF, 14 runs (27 atoms): 212 to 715 s each on 16 vCPUs (AMD EPYC, Intel Xeon).", "search by a learned potential (OrbMol-v2) plus a model of solvation, 5 runs (12 to 27 atoms): 114 to 3,526 s each on 16 vCPUs (AMD EPYC, Intel Xeon).", "vibrations by B3LYP-D4 in C-PCM water, in PySCF, 18 runs (27 atoms): 502 to 1,141 s each on 32 vCPUs (AMD EPYC, Intel Xeon).", "def2-TZVPD single points in PySCF, in four functionals in SMD water, and in ωB97M-V also in C-PCM and a vacuum, 24 runs (27 atoms): 636 to 1,907 s each on 8 vCPUs (AMD EPYC, Intel Xeon).", "relaxation of the lowest candidates by B3LYP-D4 in C-PCM water, in PySCF, 9 runs (2 to 15 atoms): 12 to 365 s each on 4 vCPUs (AMD EPYC, Intel Xeon).", "vibrations by B3LYP-D4 in C-PCM water, in PySCF (12 atoms): 115 s on 16 vCPUs (AMD EPYC).", "vibrations by B3LYP-D4 in C-PCM water, in PySCF, 4 runs (2 to 15 atoms): 7 to 311 s each on 4 vCPUs (AMD EPYC, Intel Xeon).", "search by a learned potential (OrbMol-v2) plus a model of solvation, 3 runs (2 to 9 atoms): 11 to 176 s each on 4 vCPUs (AMD EPYC, Intel Xeon).", "def2-TZVPD single points in PySCF, in four functionals in SMD water, and in ωB97M-V also in C-PCM and a vacuum, 5 runs (2 to 15 atoms): 11 to 436 s each on 4 vCPUs (AMD EPYC, Intel Xeon)."]}